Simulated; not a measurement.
{"formula": "SrMgZnF6", "space_group": "P-31c", "property": "Seebeck coefficient against doping and temperature", "of": {"carriers": "holes"}, "method": {"name": "Boltzmann equation at a constant relaxation time, on r²SCAN's bands with spin–orbit coupling", "program": "The DFT code and BoltzTraP2 26.3.1", "known_error": "In our only tests with gaps over 1 eV in r²SCAN, on three oxides and TiCoSb, whose gaps reach 2.2 eV, it fell short of all 14 measured coefficients, typically by a third. Our checks add no k-points between the lines that a note describes, so a value can occasionally be off by several times what they show, above all where many bands cross near an edge, as in a supercell."}, "notes": ["Each mass is that of one parabolic band with as many holes and the same conductivity or Seebeck coefficient.", "The values without an axis are for grains of all orientations side by side.", "While one sign of carrier conducts, the coefficient depends on how the relaxation time changes with energy, and not on its length. The second set of values has scattering in proportion to the density of states, which in doped crystals missed measurements by more, nearly always falling short, and sometimes had the wrong sign.", "Doping only moves the Fermi level in the static crystal's bands, which is crude at 10²¹ per cm³. Phonon drag and polarons are left out, and whether the crystal can be so doped or so heated isn't calculated.", "The remaining notes are on the crystal's structure and ground state.", "The gap of a halide in r²SCAN is typically 25 to 35% too narrow, by our tests."], "caution": "Some of these results are doubtful; see the notes after them.", "values": {"net_doping_per_cm3": [1e+18, 1e+19, 1e+20, 1e+21], "seebeck_coefficient_microvolt_per_K": {"300 K": [832, 634, 436, 239], "600 K": [884, 686, 487, 288], "900 K": [898, 699, 501, 301]}, "seebeck_coefficient_with_scattering_by_density_of_states_microvolt_per_K": {"300 K": [789, 591, 393, 202], "600 K": [879, 680, 482, 286], "900 K": [902, 703, 505, 306]}, "seebeck_coefficient_by_axis_microvolt_per_K": {"a": {"300 K": [836, 638, 440, 244], "600 K": [889, 691, 492, 294], "900 K": [902, 703, 505, 305]}, "c": {"300 K": [null, null, null, null], "600 K": [null, null, null, null], "900 K": [null, null, null, null]}}, "conductivity_over_relaxation_time_1e18_per_ohm_m_s": {"300 K": [0.0015, 0.015, 0.14, 1.3], "600 K": [0.00083, 0.0083, 0.083, 0.8], "900 K": [0.00062, 0.0062, 0.062, 0.6]}, "conductivity_over_relaxation_time_by_axis_1e18_per_ohm_m_s": {"a": {"300 K": [0.0016, 0.016, 0.16, 1.5], "600 K": [0.00095, 0.0095, 0.095, 0.92], "900 K": [0.00072, 0.0072, 0.072, 0.7]}, "c": {"300 K": [null, null, null, null], "600 K": [null, null, null, null], "900 K": [null, null, null, null]}}, "fermi_level_below_the_valence_band_top_eV": {"300 K": [-0.2, -0.14, -0.08, -0.02], "600 K": [-0.45, -0.33, -0.21, -0.09], "900 K": [-0.71, -0.54, -0.36, -0.18]}, "conductivity_mass_in_electron_masses": {"300 K": [19, 19, 20, 21], "600 K": [34, 34, 34, 35], "900 K": [46, 46, 46, 47]}, "seebeck_mass_in_electron_masses": {"300 K": [14, 14, 14, 13], "600 K": [10, 10, 10, 10], "900 K": [7.6, 7.6, 7.6, 7.4]}, "highest_power_factor_over_relaxation_time_1e10_W_per_m_K2_s": {"300 K": 7.6, "600 K": 6.7, "900 K": 5.4}, "doping_at_that_power_factor_per_cm3": {"300 K": 1e+21, "600 K": 1e+21, "900 K": 1e+21}, "seebeck_coefficient_at_that_power_factor_microvolt_per_K": {"300 K": 239, "600 K": 288, "900 K": 301}, "gap_of_these_bands_eV": 6.13}, "structure": {"cell": {"a": 5.268, "c": 10.397}, "sites": [["Sr", "2b", 0, 0, 0], ["Mg", "2c", "1/3", "2/3", 0.25], ["Zn", "2d", "2/3", "1/3", 0.25], ["F", "12i", 0.0065, 0.3696, 0.1439]], "relaxed_in": "r²SCAN", "starting_structure": "a calculated one from the Alexandria database"}, "ground_state": {"method": "r²SCAN", "program": "dft", "energy_above_hull_meV_per_atom": 17, "magnetic_order": "none"}, "notes_on_the_results": {"notes": ["The holes are so heavy that they may hop rather than move in bands, which the calculation assumes.", "The bands have a gap of 6.13 eV, against a gap of 6.14 eV without spin–orbit coupling.", "Within 0.3 eV of their top, the valence bands have maxima at Γ (one valley, shared by 2 bands), at H (2 valleys, 0.01 eV lower), at K (2 valleys, 0.04 eV lower) and at A (one valley, 0.06 eV lower). Valleys with a barrier of under 15 meV between them count as one. Where two bands cross, the interpolation can make the crossing look like a valley.", "The sums count the calculated bands' states within 1.2 eV of the band edges, with BoltzTraP2's limit on the Fermi function's argument (fd._FD_XMAX) set to 60. For the second set, our script finds the mean squared velocity at each energy in bins of 0.005 meV, on up to eight randomly shifted k-meshes.", "BoltzTraP2 interpolated the bands from 150 k-points that symmetry leaves distinct, and misses further points near the edges by about 1 meV. The crystal's lattice planes lie up to 10.4 Å apart, so each k-point near a band edge was put on a line of 16 across the zone, at right angles to those planes. As a check, the sums were repeated with lines of half as many, and with a Fourier series that is smoother from one line to the next, each time with other random shifts. That changes the given tables of Seebeck coefficients and conductivities by 3% or less, with a coefficient's size taken as at least 86 μV/K and at most 500. Any that it changes by over 5%, or doesn't give, is null, as is an axis's coefficient wherever its conductivity is. So is any mass or power factor that rests on one, or itself changes by over 10%, or whose best doping isn't settled.", "The highest power factor is sought among the dopings of 10¹⁷ to 10²¹ per cm³ that give the coefficient the carriers' own sign, and leave the Fermi level within 0.5 eV of the gap. At 300, 600 and 900 K it is still rising at one of those limits."]}, "run_times": {"this_property": ["r²SCAN+SOC single point with band energies, 2 runs (18 atoms, 48 k-points): 13 s (bands at 28 k-points) and 17 s (bands at 40 k-points) on 16 vCPUs (AMD EPYC).", "r²SCAN+SOC single point with band energies (18 atoms, 48 k-points, bands at 112 k-points): 69 s on 16 vCPUs (Intel Xeon).", "BoltzTraP2, band interpolation and Boltzmann transport, 3 runs (18 atoms, 10 bands): from 17 s (150 irreducible k-points) to 20 s (78 irreducible k-points) on 4 vCPUs (AMD EPYC), summing to 55 s.", "BoltzTraP2, band interpolation and search for valleys (18 atoms, 10 bands, 44 irreducible k-points): 2 s on 4 vCPUs (AMD EPYC).", "Together these used 30 vCPU-minutes."]}}